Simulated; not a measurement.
{"formula": "CsRb2LaBr6", "space_group": "P2_1/c", "property": "spin–orbit splittings at the band edges", "method": {"name": "r²SCAN with spin–orbit coupling", "program": "dft", "known_error": "In our tests on 11 semiconductors with no atom heavier than tellurium, r²SCAN's split-off energies were typically 5% under the measured ones (in Carrier and Wei, arXiv:cond-mat/0403409), while its gaps are usually too narrow, and its spin splittings have had only one test against measurement (Sakano et al., arXiv:1205.3005)."}, "notes": ["The bands, and so the gap, were made self-consistent with spin–orbit coupling, with no atom moved.", "The crystal has an inversion, which with time reversal keeps every level twofold, so no band's spins are split.", "Coordinates of k are in the reciprocal axes of the conventional cell.", "The remaining notes are on the crystal's structure and ground state.", "The gap of a halide in r²SCAN+rVV10 is typically 25 to 35% too narrow, by our tests."], "values": {"r²SCAN_gap_without_the_coupling_eV": 4.56, "r²SCAN_gap_with_the_coupling_eV": 4.42, "valence_top_at": "zone-boundary point k = (0, 0.5, 0.5)", "conduction_bottom_at": "zone-boundary point k = (0.5, 0, 0)", "valence_spin_splitting_meV": 0, "valence_spin_splitting_coefficient_α_eV_Å": 0, "conduction_spin_splitting_meV": 0, "conduction_spin_splitting_coefficient_α_eV_Å": 0}, "structure": {"cell": {"a": 8.086, "b": 8.982, "c": 13.276, "beta": 121.57}, "sites": [["Cs", "2a", 0, 0, 0], ["Rb", "4e", 0.1995, 0.086, 0.7369], ["La", "2d", 0.5, 0, 0.5], ["Br", "4e", 0.1497, 0.1634, 0.447], ["Br", "4e", 0.2565, 0.7301, 0.4034], ["Br", "4e", 0.4326, 0.0862, 0.2682]], "relaxed_in": "r²SCAN+rVV10", "starting_structure": "a calculated one from the Alexandria database"}, "ground_state": {"method": "r²SCAN+rVV10", "program": "dft", "energy_above_hull_meV_per_atom": 59, "magnetic_order": "none"}, "notes_on_the_results": {"notes": ["Without the coupling, neither edge is a threefold level that lies clear of the other bands, so no split-off energy is given."]}, "run_times": {"this_property": ["r²SCAN single point (20 atoms, 12 k-points): 17 s on 4 vCPUs (Intel Xeon).", "r²SCAN single point (20 atoms, 54 k-points): 12 s on 16 vCPUs (Intel Xeon).", "r²SCAN single point with band energies, 3 runs (20 atoms, 12 k-points): from 11 s (bands at 10 k-points) to 31 s (bands at 60 k-points) on 16 vCPUs (Intel Xeon), summing to 62 s.", "r²SCAN+SOC single point with band energies (20 atoms, 12 k-points, with a search for the band edges over many further k-points): 43 s on 16 vCPUs (Intel Xeon).", "Together these used 32 vCPU-minutes."]}}